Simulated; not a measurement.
{"formula": "Rb2PbCd2Te4", "space_group": "C2/m", "property": "band gap", "method": {"name": "HSE06, without phonons or spin–orbit coupling, but for the values that name the coupling", "program": "dft", "known_error": "In our tests on 56 compounds of Tl, Pb or Bi, HSE06 without spin–orbit coupling missed the measured gap by 0.5 eV on average, and was usually too wide."}, "notes": ["HSE06's band edges were sought on its k-mesh, at points where the ground state's bands lie at or near their edges, and where its own levels pointed to a narrower gap. So a place that symmetry doesn't fix is usually taken from those bands, and is only rough.", "The change that spin–orbit coupling makes to the gap is from HSE06 made self-consistent with it.", "In our tests on 16 gaps under 4 eV, HSE06 with the coupling was 0.2 eV narrower than measured on average, and it can be 1 eV narrower in an ionic crystal.", "Coordinates of k are in the reciprocal axes of the conventional cell."], "structure": {"cell": {"a": 17.214, "b": 4.634, "c": 8.694, "beta": 109.51}, "sites": [["Rb", "4i", 0.1265, 0, 0.5526], ["Pb", "2a", 0, 0, 0], ["Cd", "4i", 0.3298, 0, 0.0208], ["Te", "4i", 0.2053, 0, 0.1896], ["Te", "4i", 0.4852, 0, 0.2523]], "relaxed_in": "r²SCAN+rVV10", "starting_structure": "a calculated one from the Alexandria database"}, "values": {"band_gap_eV": 1.84, "gap_type": "indirect", "valence_top_at": "near k = (0.34, 0.17, −0.52)", "conduction_bottom_at": "near k = (0.21, 0, −0.06)", "least_direct_gap_eV": 2.07, "least_direct_gap_at": "near k = (0, 0.12, 0.5)", "band_gap_with_spin_orbit_eV": 1.59, "least_direct_gap_with_spin_orbit_eV": 1.76}, "ground_state": {"method": "r²SCAN+rVV10", "program": "dft", "energy_above_hull_meV_per_atom": 0, "band_gap_eV": 1.48, "band_gap_with_spin_orbit_eV": 1.27, "magnetic_order": "none"}, "run_times": {"this_property": ["HSE06 single point with band energies, 2 runs (9 atoms): 7 s (12 k-points, bands at 4 k-points) and 37 s (60 k-points, bands at 7 k-points) on 16 vCPUs.", "HSE06+SOC single point with band energies (9 atoms, 12 k-points, bands at 4 k-points): 1.9 min on 16 vCPUs (Intel Xeon).", "Together these used 42 vCPU-minutes."]}}